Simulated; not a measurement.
{"formula": "Co3Ga2Ge2", "space_group": "Immm", "property": "magnetocrystalline anisotropy and orbital moments", "method": {"name": "r²SCAN with spin–orbit coupling, in the projected form, by second variation, summed by tetrahedra", "program": "dft", "known_error": "On 20 ferromagnetic metals in our tests, given their measured structures and orders, it had the measured easy direction for 16 and the anisotropy constant within a factor of two for 10, but another order can reverse its sign. r²SCAN has no unique form for spins that can tilt. On 60 random magnets with small cells, in the DFT code but with smearing, older PAW data and coarser k-meshes, the spin–orbit part in its multicollinear form, which we trust less, differed from the projected form's by a median of 21%, and had the other sign for 6. In the projected form, second variation came within 10% of self-consistent runs for 56 of the 58 of those that had both."}, "notes": ["The anisotropy is for 0 K, and includes the dipolar energy. We haven't tested the orbital moments against measurements.", "An element's sites are numbered as they come in the structure.", "The remaining notes are on the crystal's structure and ground state.", "r²SCAN puts the magnetic metals Cr, Fe and Co too low in energy beside many of their compounds, so one that has been made can seem unstable, most of all where that element is among its competing phases.", "r²SCAN can give a metal moments that are too large, or that the real one lacks, and can choose the wrong order."], "structure": {"cell": {"a": 3.947, "b": 4.059, "c": 11.35}, "sites": [["Co", "2a", 0, 0, 0], ["Co", "4i", 0, 0, 0.2396], ["Ga", "4j", 0.5, 0, 0.3833], ["Ge", "4j", 0.5, 0, 0.1244]], "relaxed_in": "r²SCAN", "starting_structure": "a calculated one from the Alexandria database"}, "values": {"anisotropy_constant_MJ_per_m3": 0.078, "anisotropy_energy_meV_per_magnetic_atom": 0.022, "easy_axis": "c", "hard_axis": "a", "direction_is_clear_of_the_k_point_error": true, "spin_magnetisation_T": 0.2, "orbital_moments_μB": {"spins along c": {"Co1": -0.006, "Co2": 0.033}, "spins along b": {"Co1": -0.003, "Co2": 0.024}}}, "ground_state": {"method": "r²SCAN", "program": "dft", "energy_above_hull_meV_per_atom": 57, "magnetic_order": "ferromagnetic"}, "notes_on_the_results": {"notes": ["Spin–orbit coupling is added to the collinear state by second variation. In r²SCAN the spin moments within atomic spheres are Co2 0.84 μB.", "The easiest direction is c. Spins along b cost 0.0221 meV per magnetic atom more, and along a, the hardest, 0.0361. The barrier between the first two is K = 0.078 MJ/m³, to within about 0.021 from the k-points and how they are summed.", "In meV per magnetic atom, the energy along b less that along c is made of +0.0224 from spin–orbit coupling in second variation with smearing, +0.0040 from removing the smearing and −0.0042 from the dipolar fields between the atoms (without a sample's shape). Half the change in each element's spin–orbit energy is Co +0.0211, Ga +0.0014, Ge +0.0003. That splits what two elements cause together equally between them, and would add up to the first part if second order were exact.", "Orbital moments are means over a site's atoms, projected on orthogonalised (Löwdin) atomic orbitals, in second variation, and positive where parallel to the atom's spin.", "The anisotropy field 2|K|/M would be 1.00 T and the hardness 1.60, but no field, magnetic hardness or energy product is given as a value where μ₀M is under 0.2 T.", "The dipolar part is summed over the spin density of the run without spin–orbit coupling. It leaves out each atom's field on itself, taking an atom to be all the points that lie nearest to it. With touching spheres as the atoms, it would be −0.0040 meV per magnetic atom, in place of −0.0042.", "In its projected form, r²SCAN sees the spin density only along the direction that is being tested, so a tilt of the spins away from that direction has no exchange field.", "The finest k-mesh has 4,320 points. The directions' energies are summed on it by tetrahedra, which have no smearing but converge more slowly with the k-mesh. The density, the spin and orbital moments and the elements' shares have a Gaussian smearing of 0.1 eV. The PAW data and the cutoff, of 561 eV, are the defaults of the DFT code."]}, "run_times": {"this_property": ["r²SCAN single point (7 atoms, 540 k-points, spin-polarised): 28 s on 4 vCPUs (Intel Xeon).", "NumPy and SciPy, dipolar sum over the spin density: 4 s on 4 vCPUs (Intel Xeon).", "r²SCAN single point with force-theorem magnetic anisotropy, continued from the converged state (7 atoms, 540 k-points, 4,320-point k-mesh for the non-self-consistent bands, spin-polarised): 3.9 min on 4 vCPUs (Intel Xeon).", "Together these used 18 vCPU-minutes."]}}